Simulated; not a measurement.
{"formula": "NiSnAs", "space_group": "Pmn2_1", "property": "orbital make-up of the electronic states", "method": {"name": "r²SCAN, with Löwdin's projections of the states", "program": "our DFT code", "known_error": "In our tests on 61 crystals, our DFT code and VASP agreed within 0.05 eV on a centre and 1 point on a share nine times in ten, but another choice of orbitals often changes a share by 10 to 60% of itself, and typically moves a centre by 0.1 eV, or by 0.3 for an early metal's d and 0.7 for a metal's p."}, "notes": ["Our DFT code projects the states on free atoms' orbitals, made orthogonal by Löwdin's method, and our own script averages over energy, so counts and shares are approximate.", "A shell's centre is the mean energy of the middle 80% of its filled states, over all its element's atoms, and its marks are the means around their 10% and 90% points. Its count includes its share of the bonds, so a formally empty shell has one too.", "Energies are from the Fermi level, and states are counted down to −12 eV, or −17 for Sn 5s, Sn 5p, As 4s and As 4p. A shell may have gaps between its marks, so its centre is a mean and needn't be a level. Weight in a distant band can pull a mark far out, and the centre too.", "Densities of states are of both spins, and are converged to about 5%, except beside narrow peaks and in dips. Those at the Fermi level are averaged over about 0.1 eV, so beside a steep edge they take in its tail.", "The rest of the states lies in shells that aren't named, such as most elements' outer s, or in no orbital, as between the atoms. Most metals' empty p shells aren't projected on, so their neighbours' counts and shares take in part of that weight.", "These states are calculated without spin–orbit coupling, which would split Sn 5p."], "values": {"filled_shells": {"Ni 3d": {"electrons_per_atom": 8.8, "centre_eV": -2.37, "lower_mark_eV": -3.8, "upper_mark_eV": -1.3}, "Sn 5s": {"electrons_per_atom": 1.6, "centre_eV": -6.99, "lower_mark_eV": -10.0, "upper_mark_eV": -2.8}, "Sn 5p": {"electrons_per_atom": 2.4, "centre_eV": -3.34, "lower_mark_eV": null, "upper_mark_eV": -0.7}, "As 4s": {"electrons_per_atom": 1.7, "centre_eV": -11.04, "lower_mark_eV": -12.6, "upper_mark_eV": -5.4}, "As 4p": {"electrons_per_atom": 3.6, "centre_eV": -3.39, "lower_mark_eV": -6.6, "upper_mark_eV": -0.7}}, "states_at_the_fermi_level_per_eV_per_atom": 0.28, "mean_states_per_eV_per_atom_in_ranges_from_the_fermi_level": {"−1.5 to 0 eV": 0.58, "−0.3 to 0 eV": 0.33, "0 to 0.3 eV": 0.28, "0 to 1.5 eV": 0.37}, "shares_at_the_fermi_level_percent": {"As 4p": 37, "Ni 3d": 26, "Sn 5p": 26, "As 4s": 3, "Sn 5s": 3, "the rest": 5}, "states_at_the_fermi_level_per_eV_per_atom_of_its_element": {"Ni 3d": 0.22, "Sn 5s": 0.026, "Sn 5p": 0.22, "As 4s": 0.028, "As 4p": 0.31}}, "structure": {"cell": {"a": 3.432, "b": 5.108, "c": 6.255}, "sites": [["Ni", "2a", 0, 0.2108, 0], ["Sn", "2a", 0, 0.4461, 0.3629], ["As", "2a", 0, 0.046, 0.6472]], "relaxed_in": "r²SCAN", "starting_structure": "a calculated one, made by putting other elements into a structure from the Materials Project or the Crystallography Open Database and relaxing it with the learned potential PET-OMat"}, "ground_state": {"method": "r²SCAN", "program": "our DFT code", "energy_above_hull_meV_per_atom": 30, "magnetic_order": "none"}, "notes_on_the_results": {"notes": ["Part of Sn 5p lies far down, among the s bands, which pull its lower mark down to −9.3 eV, so that isn't given as a value.", "Within 1.5 eV of the Fermi level the density of states, per eV and atom and averaged over about 0.1 eV, is highest (0.94) at the lower end of that range. Within 1.5 eV of the Fermi level it is lowest (0.27) at +0.25 eV.", "The remaining notes are on the crystal's structure and ground state.", "The crystal lies 30 meV per atom above another structure of this formula, one from Alexandria in space group P2_1/c."]}, "run_times": {"this_property": ["Our DFT code, r²SCAN single point with density of states (6 atoms, 420 k-points, 2,717-point k-mesh for the density of states): 23 s on 16 vCPUs (AMD EPYC)."]}}